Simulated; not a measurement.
{"material": "amorphous Zr₀.₇Al₀.₃O₁.₈₅ on Ge", "family": "amorphous insulators on silicon, germanium and other cubic channels", "design": {"channel": "Ge", "host": "Zr", "guest": "Al", "share": 0.3, "nitrogen": 0}, "what": "one periodic stack of amorphous Zr₀.₇Al₀.₃O₁.₈₅ and Ge(001), with two interfaces", "formula": "Al14Zr32Ge88O101", "method": "A stack is periodic, with two abrupt interfaces on Ge(001), and has no native oxide, interlayer, hydrogen or fixed charge. The insulator has just enough extra anions to take the electrons of the faces' cut bonds. The insulator was melted and quenched between the faces by the learned potential PET-MAD, with every mass set to 25 u, under restraints that keep the channel whole, its back bonds free of anions, the anions apart and the film unpolarised. Then r²SCAN relaxed it for up to about eight steps at one k-point, with the channel's inner planes held, and lined up the two sides by the potentials at their atoms. The insulator's edges are medians over 6 cells of the glass alone, which PET-MAD quenched and r²SCAN relaxed. They are from PBE0 with 1/ε∞ of exact exchange, in one snapshot of PET-MAD's zero-point and 300 K vibrations. The channel's edges are HSE06's at r²SCAN's lattice, with the valence edge raised as spin–orbit coupling raises r²SCAN's. The code is our DFT code, but for the channel's lattice and spin–orbit shift and the glass's ε∞, which are VASP's.", "check_against_measurements": {"summary": "This method failed its check, against internal photoemission from one group on 12 channels and photoemission from seven groups on silicon. Between channels, a change in the insulator's conduction edge over the channel's valence edge was 0.68 eV off (root mean square), where 0.5 was allowed and predicting no change gives 0.70. A change of insulator was 0.69 eV off for electrons, against 0.64, and 0.87 for holes, against 0.92. Without silica, both were about twice as far off as predicting no change. Against internal photoemission, the conduction edges of insulators other than silica lay 0.5 eV too low on silicon, on average, and 0.5 eV too high on germanium. Barriers for holes were 0.7 eV too high on average, and Al₂O₃'s and HfO₂'s on silicon 0.9 to 2.3 eV too high. Nine of the alloy channels weren't compared, SiGe among them. The channel's gap, which the barrier for electrons subtracts, is unchecked, as are the density, the permittivity and the bonds.", "properties": {}}, "caveats": ["The potential feels no long-range field, and it sets where the ions near the interface end up, and so the interface's dipole. Melting eight pairs again in r²SCAN moved their mean barriers by up to 0.7 eV, and the standard errors leave that out.", "A stack has a gap if r²SCAN gives it over 0.3 eV at its one k-point. The others are averaged in, and the mean is unsound if they are the majority.", "By our own rule, a cell is partly crystallised if its cations' strongest Bragg peak is over half a perfect crystal's. Glassy ones have 0.15 to 0.4 of it, and some lie between.", "The hybrid's gaps of these glasses can miss those of real films by about 2 eV either way. Silica's is 9.9 eV against a measured 8.9 (Afanas'ev and Stesmans, 2000)."], "this_stack": {"electron_barrier_ev": 2.481, "hole_barrier_ev": 2.931, "r2scan_gap_at_one_k_point_ev": 0.848}, "mean_of_all_stacks": {"electron_barrier_ev": 2.388, "hole_barrier_ev": 3.024, "percent_with_a_gap": 100.0}, "partly_crystallised": false, "strongest_bragg_peak_of_the_cations": 0.303, "mean_atom_of_the_channel_faces": {"bonds_to_insulator_anions": 2.0, "bonds_to_insulator_cations": 0.0, "bonds_along_the_face": 0.0, "share_with_under_four_bonds": 0.0}, "largest_force_left_ev_angstrom": 0.113, "quench_ps": 13.8, "structure_from_learned_potential": {"lattice_angstrom": [[11.361, 0.0, 0.0], [0.0, 11.361, 0.0], [0.0, 0.0, 31.987]], "sites_fractional": [["Ge", 0.0136, 0.0254, 0.4495], ["Ge", 0.2454, 0.2178, 0.4468], ["Ge", 0.9924, 0.4863, 0.4519], ["Ge", 0.2708, 0.7695, 0.4378], ["Ge", 0.479, 0.9732, 0.4367], ["Ge", 0.7765, 0.2776, 0.44], ["Ge", 0.5037, 0.5112, 0.4452], ["Ge", 0.7093, 0.7338, 0.453], ["Ge", 0.1298, 0.3716, 0.4053], ["Ge", 0.3709, 0.1187, 0.3963], ["Ge", 0.1183, 0.884, 0.4018], ["Ge", 0.3737, 0.6206, 0.3968], ["Ge", 0.6249, 0.3807, 0.4002], ["Ge", 0.8814, 0.127, 0.3999], ["Ge", 0.6292, 0.8677, 0.3981], ["Ge", 0.8729, 0.6292, 0.4091], ["Ge", 0.0047, 0.2535, 0.3564], ["Ge", 0.2437, 0.9978, 0.3539], ["Ge", 0.9965, 0.7497, 0.3593], ["Ge", 0.2455, 0.4948, 0.3564], ["Ge", 0.5011, 0.2506, 0.3565], ["Ge", 0.7525, 0.0018, 0.3566], ["Ge", 0.5008, 0.7471, 0.3541], ["Ge", 0.7535, 0.5065, 0.3577], ["Ge", 0.125, 0.125, 0.3108], ["Ge", 0.375, 0.375, 0.3108], ["Ge", 0.125, 0.625, 0.3108], ["Ge", 0.375, 0.875, 0.3108], ["Ge", 0.625, 0.125, 0.3108], ["Ge", 0.875, 0.375, 0.3108], ["Ge", 0.625, 0.625, 0.3108], ["Ge", 0.875, 0.875, 0.3108], ["Ge", 0.0, 0.0, 0.2664], ["Ge", 0.25, 0.25, 0.2664], ["Ge", 0.0, 0.5, 0.2664], ["Ge", 0.25, 0.75, 0.2664], ["Ge", 0.5, 0.0, 0.2664], ["Ge", 0.75, 0.25, 0.2664], ["Ge", 0.5, 0.5, 0.2664], ["Ge", 0.75, 0.75, 0.2664], ["Ge", 0.125, 0.375, 0.222], ["Ge", 0.375, 0.125, 0.222], ["Ge", 0.125, 0.875, 0.222], ["Ge", 0.375, 0.625, 0.222], ["Ge", 0.625, 0.375, 0.222], ["Ge", 0.875, 0.125, 0.222], ["Ge", 0.625, 0.875, 0.222], ["Ge", 0.875, 0.625, 0.222], ["Ge", 0.0, 0.25, 0.1776], ["Ge", 0.25, 0.0, 0.1776], ["Ge", 0.0, 0.75, 0.1776], ["Ge", 0.25, 0.5, 0.1776], ["Ge", 0.5, 0.25, 0.1776], ["Ge", 0.75, 0.0, 0.1776], ["Ge", 0.5, 0.75, 0.1776], ["Ge", 0.75, 0.5, 0.1776], ["Ge", 0.125, 0.125, 0.1332], ["Ge", 0.375, 0.375, 0.1332], ["Ge", 0.125, 0.625, 0.1332], ["Ge", 0.375, 0.875, 0.1332], ["Ge", 0.625, 0.125, 0.1332], ["Ge", 0.875, 0.375, 0.1332], ["Ge", 0.625, 0.625, 0.1332], ["Ge", 0.875, 0.875, 0.1332], ["Ge", 0.0076, 0.9996, 0.0886], ["Ge", 0.2517, 0.25, 0.0874], ["Ge", 0.0008, 0.5032, 0.0876], ["Ge", 0.2516, 0.7518, 0.0874], ["Ge", 0.5064, 0.9984, 0.0869], ["Ge", 0.7488, 0.2494, 0.0881], ["Ge", 0.5087, 0.4976, 0.0886], ["Ge", 0.7487, 0.7487, 0.0875], ["Ge", 0.1327, 0.3841, 0.0441], ["Ge", 0.3918, 0.1364, 0.0436], ["Ge", 0.1387, 0.887, 0.0411], ["Ge", 0.3921, 0.6328, 0.0469], ["Ge", 0.6309, 0.3755, 0.0413], ["Ge", 0.8852, 0.1301, 0.0472], ["Ge", 0.6326, 0.8742, 0.0407], ["Ge", 0.8752, 0.6285, 0.0425], ["Ge", 0.9943, 0.2685, 0.0028], ["Ge", 0.2972, 0.9968, 0.9971], ["Ge", 0.9851, 0.7791, 0.0026], ["Ge", 0.2829, 0.497, 0.0046], ["Ge", 0.4849, 0.2807, 0.9942], ["Ge", 0.7832, 0.9896, 0.0029], ["Ge", 0.495, 0.761, 0.9948], ["Ge", 0.7788, 0.4757, 0.9973], ["O", 0.6919, 0.5243, 0.6267], ["Zr", 0.7716, 0.2459, 0.8181], ["O", 0.575, 0.646, 0.464], ["Zr", 0.1003, 0.2881, 0.7916], ["O", 0.0109, 0.2209, 0.5222], ["O", 0.2531, 0.5526, 0.5992], ["O", 0.6635, 0.3305, 0.8722], ["O", 0.2427, 0.7571, 0.6479], ["O", 0.5574, 0.2517, 0.5388], ["O", 0.1072, 0.2902, 0.6555], ["O", 0.9435, 0.3366, 0.8927], ["Zr", 0.3882, 0.9418, 0.9061], ["Zr", 0.3895, 0.3462, 0.5369], ["O", 0.5229, 0.395, 0.7927], ["O", 0.0514, 0.4432, 0.8236], ["O", 0.5632, 0.9494, 0.8966], ["O", 0.7146, 0.3081, 0.6573], ["O", 0.5423, 0.0557, 0.4757], ["O", 0.411, 0.2701, 0.8584], ["O", 0.7262, 0.235, 0.4906], ["Zr", 0.2747, 0.4003, 0.633], ["Zr", 0.7954, 0.5728, 0.6777], ["Zr", 0.7225, 0.7958, 0.7524], ["Zr", 0.6601, 0.4782, 0.7688], ["O", 0.3028, 0.0547, 0.9461], ["O", 0.2461, 0.4572, 0.5233], ["O", 0.2144, 0.1513, 0.8101], ["O", 0.0711, 0.9469, 0.8098], ["Zr", 0.5841, 0.9818, 0.834], ["Al", 0.0775, 0.9519, 0.8649], ["O", 0.6843, 0.7188, 0.686], ["O", 0.6961, 0.8798, 0.8039], ["Al", 0.0671, 0.3841, 0.6984], ["O", 0.038, 0.5048, 0.5042], ["O", 0.4002, 0.3426, 0.6801], ["O", 0.9916, 0.4124, 0.5885], ["Zr", 0.7554, 0.4836, 0.8861], ["Zr", 0.3004, 0.4378, 0.8607], ["Zr", 0.4968, 0.0557, 0.7279], ["Zr", 0.0426, 0.8107, 0.7709], ["O", 0.1411, 0.028, 0.661], ["O", 0.4363, 0.5523, 0.6526], ["O", 0.1765, 0.2618, 0.8817], ["O", 0.4005, 0.8822, 0.9787], ["O", 0.1576, 0.5211, 0.8913], ["O", 0.7012, 0.4779, 0.5397], ["O", 0.806, 0.5866, 0.7429], ["Zr", 0.1769, 0.684, 0.9193], ["Zr", 0.938, 0.7676, 0.5973], ["Zr", 0.0933, 0.3557, 0.5447], ["O", 0.9521, 0.6982, 0.8133], ["O", 0.3335, 0.7241, 0.5482], ["Zr", 0.3959, 0.7118, 0.79], ["O", 0.6175, 0.9057, 0.7183], ["O", 0.5269, 0.2468, 0.9433], ["O", 0.8896, 0.8383, 0.744], ["O", 0.1967, 0.6946, 0.4771], ["Al", 0.2779, 0.1544, 0.8617], ["O", 0.9067, 0.1972, 0.683], ["O", 0.049, 0.7132, 0.9594], ["Al", 0.6994, 0.3298, 0.5374], ["Zr", 0.7047, 0.8883, 0.5652], ["O", 0.9723, 0.1521, 0.6069], ["O", 0.6058, 0.1551, 0.8068], ["O", 0.24, 0.3042, 0.5805], ["O", 0.5298, 0.7025, 0.946], ["O", 0.4057, 0.0518, 0.8511], ["O", 0.4628, 0.9598, 0.7832], ["O", 0.4852, 0.7723, 0.6512], ["O", 0.1313, 0.8234, 0.715], ["O", 0.4503, 0.3819, 0.5993], ["Zr", 0.3461, 0.3735, 0.7426], ["O", 0.3688, 0.3812, 0.9835], ["Zr", 0.1152, 0.6692, 0.6838], ["O", 0.4627, 0.454, 0.4932], ["O", 0.9221, 0.4473, 0.6724], ["O", 0.4832, 0.7857, 0.8407], ["O", 0.7984, 0.2592, 0.5714], ["O", 0.7843, 0.7081, 0.5782], ["Zr", 0.9478, 0.5338, 0.7811], ["O", 0.4189, 0.2119, 0.7587], ["O", 0.7459, 0.0575, 0.9558], ["O", 0.7236, 0.0506, 0.5403], ["Al", 0.6815, 0.587, 0.5755], ["O", 0.1733, 0.4971, 0.6807], ["O", 0.9876, 0.0629, 0.8911], ["O", 0.1468, 0.1023, 0.4587], ["O", 0.8347, 0.8366, 0.884], ["O", 0.5284, 0.896, 0.55], ["O", 0.9931, 0.3916, 0.7479], ["O", 0.6871, 0.7947, 0.5036], ["O", 0.8729, 0.3865, 0.459], ["Al", 0.0456, 0.1447, 0.6563], ["O", 0.938, 0.2173, 0.8073], ["O", 0.6206, 0.4887, 0.7048], ["O", 0.2208, 0.001, 0.8733], ["Zr", 0.2818, 0.9811, 0.799], ["Zr", 0.3798, 0.6805, 0.6111], ["Al", 0.7588, 0.2288, 0.7048], ["Zr", 0.8156, 0.998, 0.9022], ["O", 0.8933, 0.376, 0.9844], ["O", 0.7443, 0.3097, 0.7542], ["O", 0.314, 0.238, 0.4951], ["O", 0.6393, 0.1359, 0.71], ["O", 0.0532, 0.1998, 0.9595], ["O", 0.944, 0.0011, 0.4966], ["O", 0.2734, 0.0123, 0.7393], ["O", 0.2685, 0.3831, 0.8031], ["Zr", 0.4965, 0.6508, 0.7037], ["Zr", 0.2635, 0.9262, 0.685], ["O", 0.3236, 0.7746, 0.9048], ["O", 0.0698, 0.7992, 0.8808], ["O", 0.5872, 0.6576, 0.7655], ["O", 0.8872, 0.8863, 0.9802], ["O", 0.4513, 0.4661, 0.8969], ["Zr", 0.8867, 0.3115, 0.6253], ["Zr", 0.4884, 0.6562, 0.8861], ["O", 0.6465, 0.6018, 0.8672], ["O", 0.8941, 0.9264, 0.5768], ["O", 0.9505, 0.689, 0.6561], ["O", 0.726, 0.5025, 0.9469], ["O", 0.2469, 0.8029, 0.7967], ["O", 0.6839, 0.9115, 0.6242], ["Al", 0.02, 0.4612, 0.8767], ["Al", 0.4853, 0.249, 0.8067], ["Zr", 0.1882, 0.6206, 0.5331], ["O", 0.7926, 0.4492, 0.8162], ["O", 0.2615, 0.591, 0.9624], ["Al", 0.9325, 0.7303, 0.8672], ["O", 0.3958, 0.8508, 0.4642], ["Al", 0.61, 0.8552, 0.666], ["O", 0.0589, 0.6294, 0.7438], ["Al", 0.0385, 0.2151, 0.9056], ["Zr", 0.4927, 0.7591, 0.5192], ["Zr", 0.9022, 0.1047, 0.5496], ["O", 0.3907, 0.7702, 0.7286], ["Al", 0.5224, 0.3252, 0.897], ["O", 0.0611, 0.7049, 0.5644], ["Al", 0.6185, 0.1303, 0.5119], ["O", 0.3866, 0.548, 0.7445], ["O", 0.7528, 0.0858, 0.8554], ["O", 0.918, 0.5792, 0.8842], ["Zr", 0.557, 0.3991, 0.65], ["O", 0.3567, 0.5943, 0.84], ["O", 0.1826, 0.3075, 0.7334], ["O", 0.5421, 0.657, 0.5696], ["O", 0.4251, 0.9984, 0.6754]]}, "structure_after_r2scan": {"lattice_angstrom": [[11.361, 0.0, 0.0], [0.0, 11.361, 0.0], [0.0, 0.0, 31.987]], "sites_fractional": [["Ge", 0.008, 0.0231, 0.4484], ["Ge", 0.2378, 0.2142, 0.4464], ["Ge", 0.983, 0.4812, 0.4509], ["Ge", 0.2643, 0.7667, 0.4357], ["Ge", 0.4723, 0.9714, 0.4359], ["Ge", 0.7704, 0.2746, 0.4391], ["Ge", 0.4996, 0.5088, 0.4437], ["Ge", 0.702, 0.7325, 0.4521], ["Ge", 0.125, 0.3706, 0.4059], ["Ge", 0.366, 0.1189, 0.3963], ["Ge", 0.1138, 0.8829, 0.4012], ["Ge", 0.37, 0.6189, 0.3963], ["Ge", 0.6216, 0.3791, 0.3996], ["Ge", 0.8776, 0.1261, 0.3997], ["Ge", 0.6241, 0.8673, 0.3981], ["Ge", 0.8692, 0.6277, 0.4095], ["Ge", 0.0026, 0.252, 0.356], ["Ge", 0.2411, 0.9965, 0.3534], ["Ge", 0.9945, 0.7478, 0.3583], ["Ge", 0.2427, 0.4923, 0.3557], ["Ge", 0.4988, 0.2484, 0.3557], ["Ge", 0.7502, 0.9997, 0.3559], ["Ge", 0.4986, 0.745, 0.3536], ["Ge", 0.7517, 0.5046, 0.3571], ["Ge", 0.125, 0.125, 0.3108], ["Ge", 0.375, 0.375, 0.3108], ["Ge", 0.125, 0.625, 0.3108], ["Ge", 0.375, 0.875, 0.3108], ["Ge", 0.625, 0.125, 0.3108], ["Ge", 0.875, 0.375, 0.3108], ["Ge", 0.625, 0.625, 0.3108], ["Ge", 0.875, 0.875, 0.3108], ["Ge", 0.0, 0.0, 0.2664], ["Ge", 0.25, 0.25, 0.2664], ["Ge", 0.0, 0.5, 0.2664], ["Ge", 0.25, 0.75, 0.2664], ["Ge", 0.5, 0.0, 0.2664], ["Ge", 0.75, 0.25, 0.2664], ["Ge", 0.5, 0.5, 0.2664], ["Ge", 0.75, 0.75, 0.2664], ["Ge", 0.125, 0.375, 0.222], ["Ge", 0.375, 0.125, 0.222], ["Ge", 0.125, 0.875, 0.222], ["Ge", 0.375, 0.625, 0.222], ["Ge", 0.625, 0.375, 0.222], ["Ge", 0.875, 0.125, 0.222], ["Ge", 0.625, 0.875, 0.222], ["Ge", 0.875, 0.625, 0.222], ["Ge", 0.0, 0.25, 0.1776], ["Ge", 0.25, 0.0, 0.1776], ["Ge", 0.0, 0.75, 0.1776], ["Ge", 0.25, 0.5, 0.1776], ["Ge", 0.5, 0.25, 0.1776], ["Ge", 0.75, 0.0, 0.1776], ["Ge", 0.5, 0.75, 0.1776], ["Ge", 0.75, 0.5, 0.1776], ["Ge", 0.125, 0.125, 0.1332], ["Ge", 0.375, 0.375, 0.1332], ["Ge", 0.125, 0.625, 0.1332], ["Ge", 0.375, 0.875, 0.1332], ["Ge", 0.625, 0.125, 0.1332], ["Ge", 0.875, 0.375, 0.1332], ["Ge", 0.625, 0.625, 0.1332], ["Ge", 0.875, 0.875, 0.1332], ["Ge", 0.0062, 0.9997, 0.0886], ["Ge", 0.2511, 0.2494, 0.0879], ["Ge", 0.9998, 0.5013, 0.0879], ["Ge", 0.2503, 0.7522, 0.088], ["Ge", 0.5053, 0.9974, 0.0872], ["Ge", 0.748, 0.2487, 0.0885], ["Ge", 0.5066, 0.4984, 0.0887], ["Ge", 0.7473, 0.748, 0.0878], ["Ge", 0.1273, 0.3778, 0.0438], ["Ge", 0.3864, 0.1309, 0.0437], ["Ge", 0.1337, 0.8826, 0.0409], ["Ge", 0.3849, 0.6295, 0.0468], ["Ge", 0.6264, 0.3723, 0.0415], ["Ge", 0.8801, 0.1267, 0.0468], ["Ge", 0.6268, 0.8696, 0.0402], ["Ge", 0.8709, 0.624, 0.0427], ["Ge", 0.9875, 0.264, 0.0022], ["Ge", 0.2906, 0.9911, 0.9977], ["Ge", 0.98, 0.7737, 0.0037], ["Ge", 0.2757, 0.4922, 0.0054], ["Ge", 0.4786, 0.2755, 0.9952], ["Ge", 0.7781, 0.9843, 0.0033], ["Ge", 0.4862, 0.7554, 0.9946], ["Ge", 0.7734, 0.4717, 0.9976], ["O", 0.6729, 0.5182, 0.6262], ["Zr", 0.7557, 0.2339, 0.8175], ["O", 0.569, 0.6433, 0.4632], ["Zr", 0.0839, 0.2768, 0.7902], ["O", 0.0055, 0.2141, 0.5237], ["O", 0.2412, 0.5531, 0.5956], ["O", 0.6469, 0.3204, 0.8716], ["O", 0.2243, 0.748, 0.6468], ["O", 0.55, 0.2493, 0.5382], ["O", 0.0561, 0.2672, 0.6573], ["O", 0.9257, 0.3243, 0.8914], ["Zr", 0.3702, 0.9326, 0.9062], ["Zr", 0.3819, 0.3441, 0.535], ["O", 0.5024, 0.383, 0.7902], ["O", 0.0324, 0.4308, 0.8225], ["O", 0.5451, 0.9403, 0.8956], ["O", 0.7028, 0.3005, 0.6555], ["O", 0.5289, 0.0512, 0.4768], ["O", 0.3951, 0.2591, 0.8577], ["O", 0.7175, 0.23, 0.4895], ["Zr", 0.2724, 0.4075, 0.6307], ["Zr", 0.78, 0.5656, 0.6761], ["Zr", 0.7031, 0.7871, 0.7512], ["Zr", 0.6431, 0.4656, 0.7673], ["O", 0.2916, 0.048, 0.9465], ["O", 0.2378, 0.4537, 0.5217], ["O", 0.1947, 0.1375, 0.8089], ["O", 0.0545, 0.9316, 0.8092], ["Zr", 0.5664, 0.9716, 0.8329], ["Al", 0.0613, 0.9384, 0.8643], ["O", 0.6664, 0.7112, 0.6864], ["O", 0.6784, 0.8691, 0.803], ["Al", 0.05, 0.3722, 0.6976], ["O", 0.0292, 0.501, 0.5032], ["O", 0.3864, 0.3365, 0.6791], ["O", 0.9825, 0.4044, 0.5893], ["Zr", 0.74, 0.4722, 0.8861], ["Zr", 0.2842, 0.4256, 0.86], ["Zr", 0.4692, 0.0431, 0.7252], ["Zr", 0.0245, 0.7966, 0.77], ["O", 0.1073, 0.0084, 0.6627], ["O", 0.4118, 0.5445, 0.6506], ["O", 0.1592, 0.2496, 0.8804], ["O", 0.3904, 0.8751, 0.9785], ["O", 0.1415, 0.5078, 0.8904], ["O", 0.6906, 0.4741, 0.5386], ["O", 0.7879, 0.5727, 0.7415], ["Zr", 0.1628, 0.6713, 0.919], ["Zr", 0.9245, 0.7585, 0.595], ["Zr", 0.083, 0.3531, 0.5444], ["O", 0.9357, 0.6841, 0.8124], ["O", 0.3221, 0.7232, 0.546], ["Zr", 0.3818, 0.6975, 0.7894], ["O", 0.6032, 0.9045, 0.7168], ["O", 0.5147, 0.2397, 0.9438], ["O", 0.8717, 0.8255, 0.7433], ["O", 0.1892, 0.6905, 0.4746], ["Al", 0.2596, 0.1421, 0.8603], ["O", 0.8696, 0.164, 0.6851], ["O", 0.0388, 0.7052, 0.9597], ["Al", 0.6923, 0.3261, 0.5363], ["Zr", 0.6919, 0.8829, 0.5645], ["O", 0.9461, 0.1311, 0.6077], ["O", 0.5895, 0.145, 0.8067], ["O", 0.2307, 0.3066, 0.581], ["O", 0.517, 0.6932, 0.9459], ["O", 0.3871, 0.041, 0.8501], ["O", 0.4464, 0.9505, 0.7823], ["O", 0.4717, 0.7621, 0.6504], ["O", 0.1164, 0.8068, 0.715], ["O", 0.4424, 0.38, 0.5977], ["Zr", 0.3323, 0.3613, 0.7419], ["O", 0.3632, 0.3763, 0.9856], ["Zr", 0.0963, 0.6562, 0.682], ["O", 0.4559, 0.4491, 0.4911], ["O", 0.9029, 0.4387, 0.6724], ["O", 0.468, 0.7716, 0.8401], ["O", 0.7923, 0.2563, 0.5699], ["O", 0.768, 0.7005, 0.578], ["Zr", 0.9291, 0.5201, 0.7797], ["O", 0.3967, 0.198, 0.7594], ["O", 0.7381, 0.048, 0.9557], ["O", 0.7117, 0.0463, 0.5403], ["Al", 0.6649, 0.5802, 0.575], ["O", 0.153, 0.4832, 0.6766], ["O", 0.9714, 0.0502, 0.8904], ["O", 0.1423, 0.0967, 0.4582], ["O", 0.8208, 0.8247, 0.8833], ["O", 0.5163, 0.8888, 0.5495], ["O", 0.9754, 0.3771, 0.747], ["O", 0.6772, 0.7935, 0.5027], ["O", 0.8652, 0.3819, 0.4599], ["Al", 0.0046, 0.1191, 0.6596], ["O", 0.9226, 0.2067, 0.8069], ["O", 0.6015, 0.4788, 0.7034], ["O", 0.2031, 0.9897, 0.8738], ["Zr", 0.2659, 0.9688, 0.7975], ["Zr", 0.367, 0.6793, 0.6086], ["Al", 0.7309, 0.2146, 0.7034], ["Zr", 0.7994, 0.9862, 0.9013], ["O", 0.8903, 0.3757, 0.9846], ["O", 0.7233, 0.2957, 0.7534], ["O", 0.3058, 0.2334, 0.4951], ["O", 0.5961, 0.1432, 0.7052], ["O", 0.0385, 0.1924, 0.9581], ["O", 0.9347, 0.9967, 0.4949], ["O", 0.2596, 0.9994, 0.7376], ["O", 0.2509, 0.3708, 0.8025], ["Zr", 0.4781, 0.6384, 0.7021], ["Zr", 0.2393, 0.914, 0.6828], ["O", 0.309, 0.764, 0.9052], ["O", 0.0546, 0.7856, 0.8799], ["O", 0.5708, 0.6452, 0.7648], ["O", 0.8815, 0.88, 0.9814], ["O", 0.4343, 0.4543, 0.8965], ["Zr", 0.8783, 0.3001, 0.6255], ["Zr", 0.4722, 0.6451, 0.8863], ["O", 0.63, 0.5898, 0.8679], ["O", 0.8804, 0.9154, 0.5741], ["O", 0.9324, 0.6792, 0.6543], ["O", 0.7161, 0.4921, 0.947], ["O", 0.2336, 0.791, 0.7959], ["O", 0.6699, 0.9024, 0.6237], ["Al", 0.0038, 0.4487, 0.8758], ["Al", 0.4686, 0.2373, 0.8059], ["Zr", 0.178, 0.6172, 0.5305], ["O", 0.7742, 0.4376, 0.8148], ["O", 0.2494, 0.5786, 0.9614], ["Al", 0.9173, 0.7173, 0.8663], ["O", 0.3888, 0.8477, 0.4626], ["Al", 0.5955, 0.8464, 0.6654], ["O", 0.0389, 0.6149, 0.7417], ["Al", 0.021, 0.2031, 0.9043], ["Zr", 0.4814, 0.7557, 0.5168], ["Zr", 0.8908, 0.0978, 0.5485], ["O", 0.3806, 0.7599, 0.7283], ["Al", 0.5063, 0.314, 0.8966], ["O", 0.0493, 0.6981, 0.5625], ["Al", 0.6092, 0.1274, 0.5114], ["O", 0.3672, 0.5382, 0.7433], ["O", 0.7376, 0.0749, 0.8546], ["O", 0.9026, 0.567, 0.8836], ["Zr", 0.546, 0.3853, 0.6495], ["O", 0.3404, 0.5822, 0.8399], ["O", 0.1681, 0.2992, 0.7316], ["O", 0.5264, 0.6497, 0.568], ["O", 0.4001, 0.9847, 0.6724]]}, "definitions": "The barrier for holes is the channel's valence edge less the insulator's, and that for electrons is the insulator's conduction edge less the channel's. By our own rule, the glass's valence edge passes over one filled level for every 20 anions, which in oxides usually puts it 0.2 to 0.7 eV under the highest, and with nitrogen can put it further. Its conduction edge passes over up to as many empty levels that are spread over fewer than ten atoms.", "run_times": ["r²SCAN and HSE06 on the channel's crystal in our DFT code (8 atoms): 44 s on 16 vCPUs (Intel Xeon).", "melt, quench and vibrations of the glass with PET-MAD, 6 runs (114 atoms): 1,701 to 1,749 s each on 4 vCPUs (AMD EPYC).", "r²SCAN relaxation of the glass in our DFT code, 6 runs (114 atoms): 88 to 669 s each on 16 vCPUs (AMD EPYC).", "levels of the glass in our DFT code, once with HSE06 and twice with dielectric-dependent PBE0, 6 runs (114 atoms): 209 to 320 s each on 16 vCPUs (AMD EPYC).", "melt and quench of the insulator on the channel with PET-MAD, 10 runs (235 atoms): 766 to 2,426 s each on 16 vCPUs (AMD EPYC, Intel Xeon).", "r²SCAN relaxation of the stack in our DFT code, 10 runs (235 atoms): 238 to 971 s each on 16 vCPUs (AMD EPYC, Intel Xeon)."]}